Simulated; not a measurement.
{"formula": "CaSc2Te4", "space_group": "P2/m", "property": "refractive index and optical absorption", "method": {"name": "r²SCAN with spin–orbit coupling, by independent particles, with the shift that would give HSE06's gap without the coupling, and without excitons, local fields or phonons", "program": "dft", "known_error": "In our tests it missed 15 measured gaps of compounds of Tl, Pb or Bi by 0.4 eV on average, mostly too low, and eight refractive indices were 4% too high."}, "notes": ["Each transition is smeared by 0.1 eV, which limits how well an onset is placed.", "The remaining notes are on the crystal's structure and ground state.", "The ground state's two gaps alone don't show whether spin–orbit coupling has inverted the bands.", "With spin–orbit coupling a gap in r²SCAN+rVV10 is usually too narrow, unless the bands are inverted, so it needn't be nearer the real one than the gap without."], "caution": "Some of these results are doubtful; see the notes after them.", "structure": {"cell": {"a": 7.175, "b": 4.211, "c": 7.577, "beta": 107.71}, "sites": [["Ca", "1a", 0, 0, 0], ["Sc", "1f", 0, 0.5, 0.5], ["Sc", "1g", 0.5, 0, 0.5], ["Te", "2m", 0.2457, 0, 0.7289], ["Te", "2n", 0.2647, 0.5, 0.2661]], "relaxed_in": "r²SCAN+rVV10", "starting_structure": "a calculated one, made by putting other elements into a structure from the Materials Project or the Crystallography Open Database and relaxing it with the learned potential PET-OMat"}, "values": {"refractive_index_at_long_wavelengths": 2.97, "electronic_permittivity": 8.83, "refractive_index_at_589_nm": 3.73, "refractive_index_at_589_nm_by_polarisation": {"nearly perpendicular to the ab plane": 3.31, "along b": 3.84, "at 8° from a": 4.02}, "birefringence_at_long_wavelengths": 0.308, "birefringence_at_589_nm": 0.704, "abbe_number": null, "onset_of_direct_absorption_at_1_per_μm_eV": 1.51, "onset_above_band_gap_eV": 0.94, "onset_of_direct_absorption_at_10_per_μm_eV": 2.0, "direct_absorption_at_589_nm_per_μm": 14, "efficiency_of_an_ideal_solar_cell_0.5_μm_thick_by_direct_absorption_percent": 9.3}, "ground_state": {"method": "r²SCAN+rVV10", "program": "dft", "energy_above_hull_meV_per_atom": 19, "magnetic_order": "none"}, "notes_on_the_results": {"notes": ["Every transition is moved up by 0.39 eV, which without the coupling would make the least direct gap 0.85 eV, as in HSE06. The coupling narrows r²SCAN's least direct gap by 0.27 eV, to 0.19 eV, which the shift makes 0.58 eV. It narrows r²SCAN's band gap by 0.27 eV, and the same change turns the 0.85 eV in HSE06 into 0.58 eV.", "Direct absorption that is under 1 per μm, but can still matter in a thick piece, begins at the least direct gap of 0.58 eV.", "Some polarisation reaches 1 per μm at 1.49 eV, and at 1.80 eV all of them do, a spread of 0.32 eV. The first polarisation lies along b and the last perpendicular to the ab plane, 90° apart.", "Up to 8 eV, the mean ε₂, smoothed, has peaks of 8.8 at 2.7 eV, 8.4 at 5.0 eV and 6.6 at 7.5 eV.", "Light of 589 nm lies above the direct gap, so the index there is the real part of a complex one, which we haven't tested and which can change fast with the wavelength. The mean index doesn't rise from 656 nm to 486, where it is 3.62 and 3.39, so it has no Abbe number.", "Sunlight (AM1.5G) offers 63.4 mA/cm² above the band gap of 0.58 eV, of which a film 500 nm thick on a mirror, with no reflection at its front, absorbs 34.2. With only the radiative loss of a perfect absorber with that gap, a film's efficiency would be 9.3%. That is as uncertain as the absorption near the edge.", "Without the coupling, by the same functional and shift, absorption would reach 1 per μm at 1.75 eV, which is 0.90 eV above its band gap of 0.85 eV; the spread between polarisations would be 0.37 eV; at 589 nm the absorption would be 11 per μm and the index 3.82; a film's efficiency would be 12.9%.", "The shift exceeds the unshifted direct gap with the coupling, so the strength of the absorption near the edge is uncertain.", "The onsets share the error of HSE06's gap. In our tests on 27 semiconductors to which it gave under 1 eV, HSE06 missed the measured gap by 0.2 eV on average.", "The remaining notes are on the crystal's structure and ground state.", "In r²SCAN+rVV10, a gap as narrow as this crystal's is often half the real one, or less."]}, "run_times": {"this_property": ["r²SCAN single point, 2 runs (7 atoms): 7 s (48 k-points) and 15 s (180 k-points) on 4 vCPUs (AMD EPYC).", "r²SCAN single point with band energies (7 atoms, 96 k-points, bands at 180 k-points): 13 s on 16 vCPUs (AMD EPYC).", "r²SCAN single point with band energies (7 atoms, 96 k-points, bands at 5 k-points): 11 s on 4 vCPUs (AMD EPYC).", "HSE06 single point with band energies (7 atoms, 80 k-points, bands at 3 k-points): 25 s on 16 vCPUs (AMD EPYC).", "r²SCAN+SOC single point with band energies (7 atoms, 72 k-points, with a search for the band edges over many further k-points): 11 s on 16 vCPUs (AMD EPYC).", "r²SCAN+SOC ground state and band symmetries (7 atoms, 96 k-points): 36 s on 16 vCPUs (AMD EPYC).", "r²SCAN+SOC single point with independent-particle optics (7 atoms, 252 k-points, 2,016-point k-mesh for the optics, 108 empty bands): 15 min on 32 vCPUs (AMD EPYC).", "r²SCAN single point with independent-particle optics (7 atoms, 252 k-points, 2,016-point k-mesh for the optics, 54 empty bands): 1.9 min on 16 vCPUs (AMD EPYC).", "r²SCAN single point with independent-particle optics (7 atoms, 144 k-points, 54 empty bands): 13 min on 4 vCPUs (AMD EPYC).", "Together these used 9.7 vCPU-hours."]}}